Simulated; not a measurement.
{"formula": "BaCo3(P2O7)2", "space_group": "P2_1/c", "property": "phonon spectrum", "method": {"name": "harmonic phonons by finite displacements in r²SCAN+U", "program": "The DFT code for the forces and phonopy 4.13 for the interpolation, with our own scripts for the force constants and sums", "known_error": "In our tests of r²SCAN on magnetic insulators, mostly with a U, the highest optical frequency at Γ, without any longitudinal shift, was typically 1% from the measured one and at worst 35% (17 crystals), and the entropy, which lacks the spins' part, up to 22% too low (4)."}, "notes": ["The force constants are from frozen waves at 8 distinct wavevectors, on a superlattice that is at least 15 Å across.", "The LO–TO splitting is from Born charges and ε∞ found by perturbation theory with PBEsol+U, on the crystal as relaxed in PBEsol+U, with a U of 3.32 eV on Co, so the longitudinal modes and the highest frequency are less sure than the rest.", "The optical frequencies at Γ are without the shift of the longitudinal modes.", "The sums over the modes are given whether or not the crystal survives to each temperature, and leave out anharmonicity, thermal expansion and the spins' part.", "An instability between the calculated wavevectors could be missed, as could a weak one to a uniform strain.", "The Debye temperature is that of a Debye spectrum with the same mean frequency, and can lie far from the usual one, which rests on the sound waves.", "The dispersion's lines are in the reciprocal axes of the conventional cell, and run from Γ up to the wave that doubles the primitive cell. A point with * is interpolated, which is least sure for the lowest branches, and can make a real mode imaginary. At ζ = 0 the longitudinal modes have their shift for that direction. Only the lowest and the highest modes are listed, and … stands for the rest.", "Wavevectors q are in the reciprocal axes of the conventional cell.", "The remaining notes are on the crystal's structure and ground state.", "In our tests on oxides, the gap in r²SCAN with a U missed measured ones by 0.5 eV on average, and was about as often too wide as too narrow.", "r²SCAN+U can choose the wrong magnetic order, or give one to a crystal that really has none."], "values": {"has_imaginary_modes": false, "highest_frequency_cm-1": 1223, "optical_frequencies_at_gamma_cm-1": [63, 68, 81, 86, 93, 94, 96, 96, 126, 128, 129, 131, 132, 140, 145, 148, 150, 154, 158, 159, 161, 172, 174, 179, 179, 180, 184, 185, 191, 194, 198, 206, 207, 209, 213, 222, 223, 224, 229, 229, 239, 241, 244, 245, 245, 251, 255, 263, 263, 264, 265, 271, 284, 292, 295, 296, 296, 348, 351, 356, 367, 372, 377, 381, 382, 392, 404, 409, 409, 449, 449, 461, 464, 471, 471, 482, 486, 512, 515, 520, 523, 529, 532, 535, 537, 546, 548, 557, 559, 567, 572, 577, 584, 603, 613, 619, 621, 726, 730, 734, 736, 911, 912, 918, 921, 986, 989, 1006, 1010, 1016, 1019, 1028, 1035, 1046, 1049, 1054, 1059, 1066, 1066, 1079, 1115, 1123, 1126, 1134, 1137, 1145, 1166, 1166, 1209], "highest_longitudinal_frequency_at_gamma_cm-1": 1223, "frequencies_at_zone_boundary_cm-1": {"q = (0, 0, 1/2)": [49, 49, 56, 56, 84, 84, 90, 90, 102, 102, 114, 114, 127, 127, 131, 131, 138, 138, 141, 141, 146, 146, 170, 170, 170, 170, 174, 174, 180, 180, 192, 192, 197, 197, 198, 198, 210, 210, 220, 220, 230, 230, 236, 236, 239, 239, 248, 248, 252, 252, 267, 267, 271, 271, 286, 286, 295, 295, 313, 313, 347, 347, 359, 359, 376, 376, 390, 390, 393, 393, 413, 413, 446, 446, 464, 464, 469, 469, 483, 483, 514, 514, 521, 521, 532, 532, 538, 538, 546, 546, 562, 562, 575, 575, 579, 579, 608, 608, 621, 621, 727, 727, 736, 736, 905, 905, 929, 929, 996, 996, 1008, 1008, 1020, 1020, 1024, 1024, 1047, 1047, 1055, 1055, 1076, 1076, 1108, 1108, 1133, 1133, 1136, 1136, 1158, 1158, 1212, 1212], "q = (0, 1/2, 0)": [54, 54, 63, 63, 72, 72, 79, 79, 102, 102, 119, 119, 123, 123, 127, 127, 139, 139, 150, 150, 154, 154, 166, 166, 174, 174, 181, 181, 188, 188, 192, 192, 199, 199, 207, 207, 211, 211, 218, 218, 225, 225, 238, 238, 243, 243, 248, 248, 251, 251, 262, 262, 265, 265, 276, 276, 292, 292, 297, 297, 351, 351, 361, 361, 373, 373, 393, 393, 394, 394, 409, 409, 451, 451, 456, 456, 479, 479, 481, 481, 514, 514, 519, 519, 534, 534, 536, 536, 554, 554, 559, 559, 572, 572, 582, 582, 614, 614, 620, 620, 729, 729, 736, 736, 911, 911, 929, 929, 988, 988, 1008, 1008, 1021, 1021, 1031, 1031, 1050, 1050, 1059, 1059, 1061, 1061, 1106, 1106, 1132, 1132, 1142, 1142, 1156, 1156, 1200, 1200], "q = (1/2, 1/2, 0)": [59, 59, 70, 70, 84, 84, 97, 97, 108, 108, 117, 117, 123, 123, 126, 126, 144, 144, 150, 150, 154, 154, 161, 161, 162, 162, 173, 173, 188, 188, 196, 196, 200, 200, 203, 203, 215, 215, 221, 221, 225, 225, 236, 236, 240, 240, 248, 248, 252, 252, 259, 259, 265, 265, 277, 277, 286, 286, 293, 293, 353, 353, 366, 366, 386, 386, 388, 388, 394, 394, 414, 414, 446, 446, 456, 456, 475, 475, 486, 486, 511, 511, 519, 519, 530, 530, 536, 536, 549, 549, 561, 561, 572, 572, 582, 582, 617, 617, 618, 618, 728, 728, 739, 739, 913, 913, 930, 930, 999, 999, 1008, 1008, 1017, 1017, 1031, 1031, 1053, 1053, 1061, 1061, 1066, 1066, 1096, 1096, 1122, 1122, 1136, 1136, 1164, 1164, 1200, 1200], "q = (1/2, 1/2, 1/2)": [60, 60, 78, 78, 80, 80, 95, 95, 98, 98, 108, 108, 126, 126, 132, 132, 139, 139, 147, 147, 152, 152, 160, 160, 170, 170, 171, 171, 188, 188, 196, 196, 201, 201, 212, 212, 214, 214, 224, 224, 225, 225, 236, 236, 239, 239, 249, 249, 250, 250, 259, 259, 262, 262, 276, 276, 293, 293, 293, 293, 358, 358, 359, 359, 377, 377, 395, 395, 401, 401, 406, 406, 447, 447, 454, 454, 478, 478, 479, 479, 515, 515, 519, 519, 528, 528, 542, 542, 551, 551, 556, 556, 578, 578, 578, 578, 616, 616, 620, 620, 731, 731, 737, 737, 911, 911, 934, 934, 988, 988, 1007, 1007, 1022, 1022, 1024, 1024, 1050, 1050, 1058, 1058, 1071, 1071, 1100, 1100, 1128, 1128, 1130, 1130, 1164, 1164, 1204, 1204], "q = (1/2, 0, 1/2)": [60, 60, 67, 67, 86, 86, 96, 96, 100, 100, 111, 111, 116, 116, 130, 130, 134, 134, 139, 139, 150, 150, 160, 160, 174, 174, 177, 177, 188, 188, 190, 190, 202, 202, 216, 216, 218, 218, 221, 221, 230, 230, 235, 235, 239, 239, 248, 248, 252, 252, 256, 256, 269, 269, 272, 272, 291, 291, 302, 302, 342, 342, 369, 369, 380, 380, 384, 384, 397, 397, 412, 412, 445, 445, 460, 460, 470, 470, 484, 484, 513, 513, 521, 521, 527, 527, 543, 543, 552, 552, 558, 558, 577, 577, 594, 594, 606, 606, 622, 622, 723, 723, 740, 740, 910, 910, 940, 940, 989, 989, 1008, 1008, 1019, 1019, 1028, 1028, 1045, 1045, 1066, 1066, 1068, 1068, 1101, 1101, 1117, 1117, 1138, 1138, 1161, 1161, 1207, 1207], "q = (0, 1/2, 1/2)": [61, 61, 69, 69, 89, 89, 91, 91, 95, 95, 106, 106, 118, 118, 127, 127, 142, 142, 150, 150, 161, 161, 161, 161, 172, 172, 173, 173, 184, 184, 189, 189, 195, 195, 203, 203, 213, 213, 224, 224, 229, 229, 231, 231, 244, 244, 252, 252, 257, 257, 266, 266, 272, 272, 273, 273, 293, 293, 296, 296, 352, 352, 353, 353, 384, 384, 387, 387, 400, 400, 407, 407, 449, 449, 452, 452, 478, 478, 479, 479, 513, 513, 520, 520, 536, 536, 536, 536, 553, 553, 561, 561, 577, 577, 577, 577, 615, 615, 617, 617, 728, 728, 736, 736, 908, 908, 928, 928, 996, 996, 1008, 1008, 1022, 1022, 1023, 1023, 1048, 1048, 1059, 1059, 1070, 1070, 1108, 1108, 1133, 1133, 1142, 1142, 1151, 1151, 1204, 1204], "q = (1/2, 0, 0)": [64, 64, 67, 68, 74, 80, 95, 103, 106, 107, 109, 110, 121, 121, 127, 134, 134, 141, 142, 148, 153, 156, 161, 165, 168, 175, 178, 181, 181, 184, 191, 193, 195, 197, 201, 204, 211, 214, 220, 223, 227, 228, 234, 234, 239, 245, 248, 249, 255, 257, 258, 260, 266, 271, 272, 279, 284, 295, 299, 302, 341, 346, 364, 368, 371, 386, 388, 394, 394, 402, 411, 412, 445, 446, 456, 462, 464, 472, 483, 494, 507, 517, 519, 522, 532, 532, 534, 536, 551, 553, 557, 566, 571, 580, 583, 601, 605, 607, 619, 623, 722, 724, 736, 744, 912, 914, 921, 943, 996, 1004, 1007, 1012, 1020, 1024, 1029, 1031, 1046, 1052, 1053, 1061, 1072, 1083, 1086, 1108, 1115, 1121, 1136, 1141, 1153, 1159, 1193, 1212]}, "dispersion_cm-1": {"(ζ, 0, 0)": {"ζ = 0": [0, 0, 0, 63, 68, 81, 90, 93, 94, 96, 97, 127, 128, 129, 131, 132, 141, "…", 1138, 1145, 1166, 1187, 1209], "ζ = 1/4*": [38, 41, 63, 66, 72, 79, 89, 96, 100, 101, 107, 120, 121, 128, 134, "…", 1140, 1142, 1169, 1190, 1210], "ζ = 1/2": [64, 64, 67, 68, 74, 80, 95, 103, 106, 107, 109, 110, 121, 121, 127, "…", 1141, 1153, 1159, 1193, 1212]}, "(0, ζ, 0)": {"ζ = 0": [0, 0, 0, 64, 68, 87, 90, 93, 94, 96, 101, 126, 128, 129, 131, 133, 140, "…", 1137, 1145, 1166, 1197, 1209], "ζ = 1/4*": [31, 35, 55, 66, 67, 75, 83, 86, 90, 101, 114, 124, 126, 130, 130, "…", 1140, 1144, 1166, 1198, 1205], "ζ = 1/2": [54, 54, 63, 63, 72, 72, 79, 79, 102, 102, 119, 119, 123, 123, 127, 127, 139, 139, 150, 150, 154, 154, 166, 166, 174, 174, 181, 181, 188, 188, "…", 1106, 1106, 1132, 1132, 1142, 1142, 1156, 1156, 1200, 1200]}, "(0, 0, ζ)": {"ζ = 0": [0, 0, 0, 63, 68, 81, 90, 93, 94, 96, 96, 127, 128, 129, 131, 132, 141, "…", 1144, 1145, 1166, 1209, 1210], "ζ = 1/4*": [28, 32, 61, 63, 64, 84, 86, 89, 95, 98, 109, 118, 121, 130, 131, "…", 1141, 1149, 1164, 1211, 1211], "ζ = 1/2": [49, 49, 56, 56, 84, 84, 90, 90, 102, 102, 114, 114, 127, 127, 131, 131, 138, 138, 141, 141, 146, 146, 170, 170, 171, 171, 174, 174, 181, 181, "…", 1108, 1108, 1133, 1133, 1136, 1136, 1158, 1158, 1212, 1212]}}, "density_of_states": {"bin_width_cm-1": 100, "percent_of_modes": [7, 19, 20, 8, 8, 12, 3, 3, 0, 4, 10, 6, 1]}, "mean_frequency_cm-1": 478, "mean_frequency_by_element_cm-1": {"Ba": 99, "Co": 192, "P": 640, "O": 520}, "debye_temperature_of_the_mean_frequency_K": 917, "widest_gap_cm-1": 161, "branch_groups": [{"branches": 60, "range_cm-1": [0, 324], "kinetic_energy_percent": {"O": 50, "Co": 29, "P": 11}}, {"branches": 12, "range_cm-1": [340, 415], "kinetic_energy_percent": {"O": 86, "P": 10}}, {"branches": 8, "range_cm-1": [443, 494], "kinetic_energy_percent": {"O": 90}}, {"branches": 20, "range_cm-1": [507, 624], "kinetic_energy_percent": {"O": 76, "P": 23}}, {"branches": 4, "range_cm-1": [722, 744], "kinetic_energy_percent": {"P": 50, "O": 50}}, {"branches": 4, "range_cm-1": [905, 953], "kinetic_energy_percent": {"O": 80, "P": 20}}, {"branches": 8, "range_cm-1": [986, 1035], "kinetic_energy_percent": {"O": 85, "P": 15}}, {"branches": 16, "range_cm-1": [1044, 1223], "kinetic_energy_percent": {"O": 59, "P": 41}}], "zero_point_energy_meV_per_atom": 88.9, "vibrational_free_energy_meV_per_atom": {"50 K": 89, "100 K": 87, "200 K": 79, "298 K": 65, "600 K": -12, "1000 K": -165}, "vibrational_entropy_J_per_K_mol_atoms": {"50 K": 1.2, "100 K": 4.4, "200 K": 11.3, "298 K": 17.2, "600 K": 30.7, "1000 K": 42.3}, "isochoric_heat_capacity_J_per_K_mol_atoms": {"50 K": 2.6, "100 K": 7.0, "200 K": 13.0, "298 K": 16.6, "600 K": 21.6, "1000 K": 23.6}, "isochoric_specific_heat_at_298_K_J_per_g_K": 0.55, "mean_on_site_force_constant_N_per_m": {"Ba": 101, "Co": 155, "P": 1005, "O": 355}, "rms_displacement_along_one_axis_at_298_K_Å": {"Ba": 0.094, "Co": 0.081, "P": 0.071, "O": 0.091}, "rms_displacement_along_one_axis_at_0_K_Å": {"Ba": 0.038, "Co": 0.043, "P": 0.04, "O": 0.057}, "rms_displacement_by_axis_at_298_K_Å": {"Ba": {"a": 0.082, "b": 0.107, "c": 0.081}, "Co": {"a": 0.077, "b": 0.089, "c": 0.075}, "P": {"a": 0.069, "b": 0.077, "c": 0.066}, "O": {"a": 0.089, "b": 0.095, "c": 0.088}}}, "structure": {"cell": {"a": 7.598, "b": 7.847, "c": 9.68, "beta": 112.83}, "sites": [["Ba", "2a", 0, 0, 0], ["Co", "2b", 0.5, 0, 0], ["Co", "4e", 0.3158, 0.123, 0.4739], ["P", "4e", 0.1103, 0.0478, 0.6991], ["P", "4e", 0.3996, 0.703, 0.1964], ["O", "4e", 0.0897, 0.5076, 0.8105], ["O", "4e", 0.1265, 0.165, 0.5812], ["O", "4e", 0.1926, 0.6358, 0.1792], ["O", "4e", 0.2343, 0.1106, 0.8586], ["O", "4e", 0.361, 0.6268, 0.6176], ["O", "4e", 0.4784, 0.5765, 0.1149], ["O", "4e", 0.49, 0.2078, 0.134]], "relaxed_in": "r²SCAN+U (U = 2.3 eV on Co)", "starting_structure": "a measured one from the Crystallography Open Database"}, "ground_state": {"method": "r²SCAN+U", "program": "dft", "energy_above_hull_meV_per_atom": 0, "magnetic_order": "antiferromagnetic"}, "notes_on_the_results": {"notes": ["The zone's boundary is listed only where a wave doubles the cell. The softest mode there has 37% of its kinetic energy on Ba, 26% on O, 23% on Co and 14% on P, and moves the atoms mostly along b. Ba moves furthest.", "The forces are those of its calculated antiferromagnetic order at 0 K."]}, "run_times": {"this_property": ["r²SCAN+U single point, 309 runs (spin-polarised): from 1.7 min (44 atoms, 32 k-points) to 26 min (88 atoms, 16 k-points) on 16 vCPUs, summing to 41 h.", "PBEsol+U single point, 3 runs (44 atoms, spin-polarised): from 66 s to 3.6 min (both of those: 3×3×3 k-mesh) on 4 vCPUs (Intel Xeon), summing to 7.5 min.", "PBEsol+U search for the lowest filling of the orbitals (44 atoms, 6 k-points, spin-polarised, light settings): 2.1 min on 4 vCPUs (Intel Xeon 6975P-C).", "PBEsol+U relaxation (44 atoms, 3×3×3 k-mesh, spin-polarised, 6 steps): 6 s on one H100 GPU.", "PBEsol+U single point with band energies (44 atoms, 80 k-points, bands at 116 k-points, spin-polarised): 82 s on 16 vCPUs (AMD EPYC).", "PBEsol+U single point with band energies (44 atoms, 80 k-points, bands at 76 k-points, spin-polarised): 6 s on one H100 GPU.", "PBEsol+U DFPT permittivity and Born charges with their ground state (44 atoms, 30 k-points, spin-polarised): 20 min on 16 vCPUs (AMD EPYC).", "phonopy, phonon spectrum and thermal properties from given force constants (44 atoms): 15 s on 4 vCPUs (AMD EPYC).", "phonopy, phonon density of states from given force constants (44 atoms): 6 s on 4 vCPUs (AMD EPYC).", "phonopy, phonon dispersion from given force constants (44 atoms): 2 s on 4 vCPUs (AMD EPYC).", "Together these used 662 vCPU-hours and 12 s of an H100."]}}